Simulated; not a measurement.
{"formula": "BaGaAsO", "space_group": "P6_3mc", "property": "Seebeck coefficient against doping and temperature", "of": {"carriers": "electrons"}, "method": {"name": "Boltzmann equation at a constant relaxation time, on r²SCAN's bands with spin–orbit coupling", "program": "The DFT code and BoltzTraP2 26.3.1", "known_error": "In our only tests with gaps over 1 eV in r²SCAN, on three oxides and TiCoSb, whose gaps reach 2.2 eV, it fell short of all 14 measured coefficients, typically by a third. Our checks add no k-points between the lines that a note describes, so a value can occasionally be off by several times what they show, above all where many bands cross near an edge, as in a supercell."}, "notes": ["Each mass is that of one parabolic band with as many electrons and the same conductivity or Seebeck coefficient.", "While one sign of carrier conducts, the coefficient depends on how the relaxation time changes with energy, and not on its length. The second set of values has scattering in proportion to the density of states, which in doped crystals missed measurements by more, nearly always falling short, and sometimes had the wrong sign.", "The highest power factor is sought among the dopings of 10¹⁷ to 10²¹ per cm³ that give the coefficient the carriers' own sign, and leave the Fermi level within 0.5 eV of the gap.", "Doping only moves the Fermi level in the static crystal's bands, which is crude at 10²¹ per cm³. Phonon drag and polarons are left out, and whether the crystal can be so doped or so heated isn't calculated.", "The remaining notes are on the crystal's structure and ground state.", "The gap in r²SCAN is typically 20 to 30% too narrow, by our tests."], "caution": "Some of these results are doubtful; see the notes after them.", "values": {"net_doping_per_cm3": [1e+18, 1e+19, 1e+20, 1e+21], "seebeck_coefficient_microvolt_per_K": {"300 K": [-370, -186, -40, null], "600 K": [-451, -255, -77, null], "900 K": [-491, -294, -107, null]}, "seebeck_coefficient_with_scattering_by_density_of_states_microvolt_per_K": {"300 K": [-300, -139, -31, null], "600 K": [-410, -222, -61, null], "900 K": [-460, -265, -86, null]}, "seebeck_coefficient_by_axis_microvolt_per_K": {"a": {"300 K": [-371, -187, -40, null], "600 K": [-451, -255, -77, null], "900 K": [-491, -294, -107, null]}, "c": {"300 K": [-306, -118, null, null], "600 K": [-376, -180, -22, null], "900 K": [-420, -226, -76, null]}}, "conductivity_over_relaxation_time_1e18_per_ohm_m_s": {"300 K": [0.23, 2.2, 19, null], "600 K": [0.21, 2.1, 18, null], "900 K": [0.2, 1.9, 17, null]}, "conductivity_over_relaxation_time_by_axis_1e18_per_ohm_m_s": {"a": {"300 K": [0.34, 3.3, 28, null], "600 K": [0.31, 3.1, 27, null], "900 K": [0.29, 2.9, 26, null]}, "c": {"300 K": [0.0048, 0.037, null, null], "600 K": [0.0026, 0.022, 0.077, null], "900 K": [0.0017, 0.015, 0.073, null]}}, "undoped_seebeck_coefficient_microvolt_per_K": {"600 K": -734, "900 K": -532}, "undoped_seebeck_coefficient_with_scattering_by_density_of_states_microvolt_per_K": {"600 K": -934, "900 K": -707}, "undoped_seebeck_coefficient_by_axis_microvolt_per_K": {"a": {"600 K": -749, "900 K": -541}, "c": {"600 K": 572, "900 K": 490}}, "undoped_conductivity_over_relaxation_time_1e18_per_ohm_m_s": {"600 K": 3.4e-05, "900 K": 0.0038}, "undoped_conductivity_over_relaxation_time_by_axis_1e18_per_ohm_m_s": {"a": {"600 K": 5e-05, "900 K": 0.0056}, "c": {"600 K": 1.1e-06, "900 K": 0.0001}}, "undoped_carriers_of_each_sign_per_cm3": {"600 K": 130000000000000.0, "900 K": 1.6e+16}, "fermi_level_above_the_conduction_band_bottom_eV": {"300 K": [-0.04, 0.03, 0.2, null], "600 K": [-0.14, -0.01, 0.2, null], "900 K": [-0.26, -0.07, 0.18, null]}, "conductivity_mass_in_electron_masses": {"300 K": [0.12, 0.13, 0.15, null], "600 K": [0.13, 0.14, 0.16, null], "900 K": [0.14, 0.15, 0.16, null]}, "seebeck_mass_in_electron_masses": {"300 K": [0.38, 0.4, 0.29, null], "600 K": [0.36, 0.35, 0.29, null], "900 K": [0.33, 0.32, 0.28, null]}, "highest_power_factor_over_relaxation_time_1e10_W_per_m_K2_s": {"300 K": 8.1, "600 K": 16, "900 K": 24}, "doping_at_that_power_factor_per_cm3": {"300 K": 2e+19, "600 K": 3e+19, "900 K": 4e+19}, "seebeck_coefficient_at_that_power_factor_microvolt_per_K": {"300 K": -150, "600 K": -167, "900 K": -172}, "gap_of_these_bands_eV": 1.25}, "structure": {"cell": {"a": 4.153, "c": 12.34}, "sites": [["Ba", "2b", "1/3", "2/3", 0], ["Ga", "2a", 0, 0, 0.222], ["As", "2b", "1/3", "2/3", 0.2901], ["O", "2a", 0, 0, 0.0718]], "relaxed_in": "r²SCAN", "starting_structure": "a guess, made by putting other elements into another crystal's structure, and relaxing or resizing it with learned potentials"}, "ground_state": {"method": "r²SCAN", "program": "dft", "energy_above_hull_meV_per_atom": 0, "magnetic_order": "none"}, "notes_on_the_results": {"notes": ["The bands have a gap of 1.25 eV, against a gap of 1.35 eV without spin–orbit coupling.", "The sums count the calculated bands' states within 1.2 eV of the band edges, with BoltzTraP2's limit on the Fermi function's argument (fd._FD_XMAX) set to 60. For the second set, our script finds the mean squared velocity at each energy in bins of 0.005 meV, on up to eight randomly shifted k-meshes.", "BoltzTraP2 interpolated the bands from 121 k-points that symmetry leaves distinct, and misses further points near the edges by about 1 meV. The crystal's lattice planes lie up to 12.3 Å apart, so each k-point near a band edge was put on a line of 12 across the zone, at right angles to those planes. As a check, the sums were repeated with lines of half as many, and with a Fourier series that is smoother from one line to the next, each time with other random shifts. That changes the given tables of Seebeck coefficients and conductivities by 5% or less, with a coefficient's size taken as at least 86 μV/K and at most 500. Any that it changes by over 5%, or doesn't give, is null, as is an axis's coefficient wherever its conductivity is. So is any mass or power factor that rests on one, or itself changes by over 10%, or whose best doping isn't settled.", "The undoped values hang on the gap, and the coefficient above all on the assumption that electrons and holes have the same relaxation time. At 600 and 900 K they hold only for a perfect crystal, since a real one's defects can outnumber so few carriers. At 300 K so few carriers cross the gap that they aren't given.", "A Seebeck coefficient is also null where the Fermi level would lie over 0.5 eV beyond the gap, which wasn't calculated.", "The values without an axis are for grains of all orientations side by side. It can conduct under 5% as well along c as it does at best, so the coefficient there is of little use, and a few carriers of the other sign can set it."]}, "run_times": {"this_property": ["r²SCAN+SOC single point with band energies, 3 runs (8 atoms, 72 k-points): from 14 s (bands at 19 k-points) to 27 s (bands at 24 k-points) on 16 vCPUs (Intel Xeon), summing to 59 s.", "r²SCAN+SOC single point with band energies (8 atoms, 72 k-points, bands at 10 k-points): 25 s on 4 vCPUs (Intel Xeon).", "r²SCAN+SOC single point with band energies (8 atoms, 72 k-points, bands at 52 k-points): 77 s on 4 vCPUs (Intel Xeon).", "BoltzTraP2, band interpolation and Boltzmann transport, 3 runs (8 atoms, 14 bands): from 12 s (121 irreducible k-points) to 16 s (91 irreducible k-points) on 4 vCPUs (AMD EPYC), summing to 44 s.", "Together these used 25 vCPU-minutes."]}}